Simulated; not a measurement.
{"formula": "C8H12Li2N2O13", "space_group": "P2_1/m", "property": "relaxed structure and formation energy", "method": {"name": "r²SCAN+rVV10", "program": "dft", "known_error": "On molecular and organic crystals with hydrogen in our tests, none with a Hubbard U, it put 14 formation energies 0.1 eV per atom below their measured enthalpies, and made volumes 5% too small, on average. Its competing phases and elements may have used any of our builds. Put on one zero, their energies agreed within 0.13 meV per atom in nine of ten, but about one magnetic run in fifty ended in another state."}, "notes": ["A learned potential took the relaxation's first steps, and DFT finished it. No distortion of lower symmetry was looked for, except any that an order of spins or orbitals brings, so the crystal may be unstable against one.", "The hull is built from a list of measured and predicted phases of these elements, in the same method. Most of those were relaxed by a learned potential and then loosely by DFT, which in a few left the potential's cell as it was.", "The formation energy leaves out zero-point energy, which matters with so much hydrogen.", "An organic compound can lie far above the hull and still keep, since its bonds change only over high barriers.", "The groups are judged by their atoms' distances, and leave out bonds to metals.", "A label such as Li1 counts that element's sites, in the structure's order.", "The formation energy is relative to bcc Li, graphite, O₂ molecules, N₂ molecules and H₂ molecules.", "Our list of phases has no other structure of this formula, so none was compared.", "The relaxed crystal is itself among the listed phases, one from the Materials Project.", "The gap in r²SCAN+rVV10 is typically 20 to 30% too narrow, by our tests."], "values": {"formation_energy_eV_per_atom": -0.998, "energy_above_hull_meV_per_atom": 116, "cohesive_energy_eV_per_atom": 4.77, "band_gap_eV": 2.86, "gap_is_direct": false, "least_direct_gap_eV": 2.9, "density_g_per_cm3": 1.85, "volume_Å3_per_atom": 8.67, "magnetic_order": "none", "covalent_groups_of_non_metals_per_formula_unit": {"C8H2N2O8": 1, "H2O": 5}, "dimensions_of_bonding": 1, "is_polar": false, "nearest_neighbours_Å": {"O–H": 0.97, "C–O": 1.23, "C–N": 1.32, "Li–O": 1.95}, "neighbours": {"Li1": "5 O at 1.95 to 2.16 Å [LiO₅ square pyramid]", "Li2": "5 O (4 at 1.98 to 2.11 and 1 at 2.57 Å) and 1 N at 2.11 Å [LiO₅N octahedron, uneven bonds, angles 75 to 104°]", "C1 and C4": "2 O at 1.23 to 1.29 Å (123° apart) and 1 C at 1.52 to 1.53 Å", "C2 and C3": "1 N at 1.32 to 1.33 Å and 2 C at 1.41 to 1.53 Å", "O1 and O3": "2 H at 0.97 to 0.98 Å (103 to 106° apart) and 2 Li at 1.98 to 2.16 Å (Li–O–Li 97 to 112°)", "O2": "2 H at 0.97 Å (106° apart) and 2 Li at 2.08 and 2.57 Å (Li–O–Li 80°)", "O4": "1 C at 1.23 Å", "O5": "2 H at 0.97 and 0.98 Å (105° apart) and 1 Li at 1.95 Å", "O6": "1 C at 1.28 Å and 1 H at 1.29 Å", "O7": "1 C at 1.23 Å and 1 Li at 2.11 Å", "O8": "1 H at 1.11 Å and 1 C at 1.29 Å", "N1": "2 C at 1.33 Å (122° apart)", "N2": "2 C at 1.32 Å (122° apart) and 1 Li at 2.11 Å", "H1 and H2": "1 O at 0.98 Å, facing 1 O at 1.74 Å (O–H···O 167 to 174°)", "H3, H4 and H6": "1 O at 0.97 Å, facing 1 O at 1.81 to 1.94 Å (O–H···O 173 to 178°)", "H5": "2 O at 1.11 and 1.29 Å (174° apart)"}, "shortest_distances_of_other_pairs_Å": {"Li–Li": 3.01}, "lowest_mixture_of_other_formulas": [{"formula": "NH4HCO3", "space_group": "Pccn", "share_of_atoms": 0.54, "formation_energy_eV_per_atom": -0.965, "structure_is_from": "the Materials Project"}, {"formula": "LiHCO3", "space_group": "P-1", "share_of_atoms": 0.324, "formation_energy_eV_per_atom": -1.654, "structure_is_by_analogy": true}, {"formula": "C", "share_of_atoms": 0.095}, {"formula": "CO2", "space_group": "Pa-3", "share_of_atoms": 0.041, "formation_energy_eV_per_atom": -1.384, "structure_is_from": "the Materials Project"}], "energy_above_that_mixture_meV_per_atom": 116}, "structure": {"cell": {"a": 6.543, "b": 11.661, "c": 8.536, "beta": 99.93}, "sites": [["Li", "2e", 0.1259, 0.25, 0.4483], ["Li", "2e", 0.6645, 0.25, 0.4406], ["C", "4f", 0.1733, 0.0469, 0.9102], ["C", "4f", 0.256, 0.1505, 0.0103], ["C", "4f", 0.3882, 0.1506, 0.1597], ["C", "4f", 0.4879, 0.0519, 0.2627], ["O", "2e", 0.4357, 0.25, 0.5849], ["O", "2e", 0.9117, 0.25, 0.2374], ["O", "2e", 0.9213, 0.25, 0.6016], ["O", "4f", 0.0666, 0.0641, 0.7788], ["O", "4f", 0.1594, 0.0857, 0.4214], ["O", "4f", 0.2192, 0.5537, 0.9656], ["O", "4f", 0.3823, 0.5757, 0.6204], ["O", "4f", 0.4383, 0.5526, 0.2212], ["N", "2e", 0.196, 0.25, 0.9416], ["N", "2e", 0.4489, 0.25, 0.2265], ["H", "4f", 0.0324, 0.6844, 0.3298], ["H", "4f", 0.0605, 0.0372, 0.3525], ["H", "4f", 0.1297, 0.6835, 0.8292], ["H", "4f", 0.2372, 0.0334, 0.4986], ["H", "4f", 0.3305, 0.5552, 0.1061], ["H", "4f", 0.4685, 0.1835, 0.6533]], "relaxed_in": "r²SCAN+rVV10", "before_relaxation": {"source": "a measured one from the Crystallography Open Database", "space_group": "P2_1/m", "cell": {"a": 6.881, "b": 11.767, "c": 8.808, "beta": 103.59}, "sites": [["Li", "2e", 0.1189, 0.25, 0.4392], ["Li", "2e", 0.6568, 0.25, 0.448], ["C", "4f", 0.173, 0.0492, 0.9103], ["C", "4f", 0.2612, 0.1514, 0.0094], ["C", "4f", 0.3945, 0.1513, 0.1576], ["C", "4f", 0.4935, 0.0528, 0.2603], ["O", "2e", 0.4555, 0.25, 0.5904], ["O", "2e", 0.9246, 0.25, 0.2233], ["O", "2e", 0.9298, 0.25, 0.5901], ["O", "4f", 0.0636, 0.0658, 0.7832], ["O", "4f", 0.162, 0.088, 0.4212], ["O", "4f", 0.2192, 0.5506, 0.9654], ["O", "4f", 0.3829, 0.5772, 0.6202], ["O", "4f", 0.4456, 0.5494, 0.2168], ["N", "2e", 0.1994, 0.25, 0.9403], ["N", "2e", 0.4556, 0.25, 0.2252], ["H", "4f", 0.024, 0.6928, 0.352], ["H", "4f", 0.071, 0.0464, 0.353], ["H", "4f", 0.125, 0.6906, 0.839], ["H", "4f", 0.23, 0.038, 0.492], ["H", "4f", 0.336, 0.555, 0.088], ["H", "4f", 0.484, 0.1934, 0.654]]}}, "measured": ["Measured at an unlisted temperature: a = 6.881 Å, b = 11.767 Å, c = 8.808 Å and β = 103.59° (Starosta and Leciejewicz, Acta Crystallographica E, 2010; COD 2228336). The relaxed volume is 7.5% smaller. In the measured cell, the relaxed fractional coordinates put every atom but H within 0.17 Å of its measured place, and every H within 0.24 Å. A measured place of H is often rough, above all where it was found with X-rays, which hardly see H and put it too near the atom that it is bonded to."], "notes_on_the_results": {"notes": ["Its volume ends 7% smaller than in the measured structure from which it began. The calculation leaves out thermal and zero-point expansion.", "Through its 5 O, Li1 shares an edge with 1 Li, and a corner with 1 Li (Li–O–Li 112°). Through its 5 O and 1 N, Li2 shares an edge with 1 Li, and a corner with 1 Li (Li–O–Li 112°). That count leaves out C.", "The strongest bonds, judged by their lengths, form chains, and the shortest contact between those is O–H at 1.74 Å. Between atoms other than H it is O–O at 2.70 Å.", "No moments survive from a start with parallel spins.", "The band gap is indirect, from the zone-boundary point k = (0.5, 0, −0.5) to the zone-boundary point k = (0.5, 0, 0). The least direct gap lies at a point near k = (0.44, 0, 0.33). Here k is in the reciprocal axes of the conventional cell."]}, "run_times": {"relaxation_and_ground_state": ["The learned potential PET-MAD, first guess at the structure, which DFT may not use (74 atoms): 34 s on 4 vCPUs (AMD EPYC).", "r²SCAN+rVV10 single point (74 atoms, 20 k-points, spin-polarised): 15 s on 16 vCPUs (Intel Xeon).", "r²SCAN+rVV10 relaxation, 2 runs (74 atoms): 29 s (60 k-points, 2 steps) and 37 s (20 k-points, 12 steps) on 16 vCPUs (AMD EPYC).", "r²SCAN+rVV10 single point with band energies, 3 runs (74 atoms, 20 k-points): from 16 s (bands at 17 k-points) to 26 s (bands at 70 k-points) on 16 vCPUs (AMD EPYC), summing to 61 s.", "Together these used 40 vCPU-minutes."]}}